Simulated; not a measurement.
{"formula": "RbTlHgCl6", "space_group": "P312", "property": "spin–orbit splittings at the band edges", "method": {"name": "r²SCAN with spin–orbit coupling", "program": "dft", "known_error": "In our tests on 11 semiconductors with no atom heavier than tellurium, r²SCAN's split-off energies were typically 5% under the measured ones (in Carrier and Wei, arXiv:cond-mat/0403409), while its gaps are usually too narrow, and its spin splittings have had only one test against measurement (Sakano et al., arXiv:1205.3005)."}, "notes": ["The bands, and so the gap, were made self-consistent with spin–orbit coupling, with no atom moved.", "Coordinates of k are in the reciprocal axes of the conventional cell.", "The remaining notes are on the crystal's structure and ground state.", "The gap of a halide in r²SCAN+rVV10 is typically 25 to 35% too narrow, by our tests."], "structure": {"cell": {"a": 6.834, "c": 7.016}, "sites": [["Rb", "1a", 0, 0, 0], ["Tl", "1d", "1/3", "2/3", 0.5], ["Hg", "1f", "2/3", "1/3", 0.5], ["Cl", "6l", 0.0076, 0.3773, 0.2826]], "relaxed_in": "r²SCAN+rVV10", "starting_structure": "a calculated one from the Alexandria database"}, "values": {"r²SCAN_gap_without_the_coupling_eV": 2.48, "r²SCAN_gap_with_the_coupling_eV": 2.45, "valence_top_at": "near k = (0.67, −0.33, 0.13)", "conduction_bottom_at": "Γ", "valence_spin_splitting_meV": 3, "conduction_spin_splitting_meV": 0, "conduction_spin_splitting_coefficient_α_eV_Å": "under 0.05"}, "ground_state": {"method": "r²SCAN+rVV10", "program": "dft", "energy_above_hull_meV_per_atom": 31, "magnetic_order": "none"}, "notes_on_the_results": {"notes": ["Without the coupling, neither edge is a threefold level that lies clear of the other bands, so no split-off energy is given.", "Spins at the valence edge: the band's two branches lie 2.7 meV apart. The edge is a valley away from the k-points at which time reversal makes them meet, so it has no linear coefficient. Of such points the band comes nearest to the edge at A, 25 meV lower, near which its branches part by 2αk, with α of 0.21 eV Å along [0 0 1] and next to nothing across it.", "Spins at the conduction edge: the band's two branches lie within 1 meV of each other. Near Γ they have no splitting that is linear in k, or one with a coefficient under 0.05 eV Å. The fit gives about 0.007, which is too small to be resolved here."]}, "run_times": {"this_property": ["r²SCAN single point, 2 runs (9 atoms): 10 s (4×4×4 k-mesh) and 15 s (150 k-points) on 4 vCPUs (Intel Xeon).", "r²SCAN single point with band energies, 2 runs (9 atoms, 4×4×4 k-mesh): 15 s (bands at 35 k-points) and 18 s (bands at 15 k-points) on 4 vCPUs (Intel Xeon).", "r²SCAN+SOC single point with band energies (9 atoms, 4×4×4 k-mesh, with a search for the band edges over many further k-points): 24 s on 16 vCPUs (Intel Xeon).", "Together these used 10 vCPU-minutes."]}}